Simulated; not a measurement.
{"formula": "SrMnSn2Br8", "space_group": "P2/m", "property": "refractive index and optical absorption", "method": {"name": "r²SCAN+U+rVV10 by independent particles, moved to HSE06's gap, without excitons, local fields, phonons or spin–orbit coupling", "program": "dft", "known_error": "We have no test on magnets, and in our tests on 54 other crystals with direct gaps over 1.2 eV, it missed the refractive index measured below the gap by 3% on average."}, "notes": ["In a magnet one shift for all transitions is crude, and those within an ion's own shell, which colour many such crystals, are missing.", "Spin–orbit coupling, which is left out, narrows the band gap by an estimated 0.10 eV, and may move the onsets by as much.", "The onsets share the error of HSE06's gap. We have no test on such magnets, and in our tests on 44 magnetic insulators of 3d metals HSE06 missed the measured gap by 0.7 eV on average.", "The remaining notes are on the crystal's structure and ground state.", "In our tests on five chlorides and bromides, the gap in r²SCAN with a U was up to 1.5 eV too narrow.", "r²SCAN+U+rVV10 can choose the wrong magnetic order, or give one to a crystal that really has none."], "values": {"refractive_index_at_long_wavelengths": 2.12, "electronic_permittivity": 4.48, "refractive_index_at_589_nm": 2.23, "refractive_index_at_589_nm_by_polarisation": {"at 39° from a": 2.21, "along b": 2.23, "at 40° from c": 2.25}, "birefringence_at_long_wavelengths": 0.025, "birefringence_at_589_nm": 0.044, "abbe_number": 13, "onset_of_direct_absorption_at_1_per_μm_eV": 3.39, "onset_above_band_gap_eV": 0.18, "onset_of_direct_absorption_at_10_per_μm_eV": 3.81, "direct_absorption_at_589_nm_per_μm": 0, "efficiency_of_an_ideal_solar_cell_0.5_μm_thick_by_direct_absorption_percent": 1.7}, "structure": {"cell": {"a": 6.574, "b": 8.635, "c": 6.948, "beta": 90.51}, "sites": [["Sr", "1a", 0, 0, 0], ["Mn", "1b", 0, 0.5, 0], ["Sn", "2l", 0.5, 0.2633, 0.5], ["Br", "2m", 0.2541, 0, 0.6411], ["Br", "2n", 0.2273, 0.5, 0.6721], ["Br", "4o", 0.242, 0.2762, 0.1455]], "relaxed_in": "r²SCAN+U+rVV10 (U = 1.7 eV on Mn)", "starting_structure": "a calculated one from the Alexandria database"}, "ground_state": {"method": "r²SCAN+U+rVV10", "program": "dft", "energy_above_hull_meV_per_atom": 65, "magnetic_order": "antiferromagnetic"}, "notes_on_the_results": {"notes": ["Every transition is moved up by 0.46 eV, which makes the least direct gap 3.21 eV, as in HSE06. That is also its band gap.", "The transition across r²SCAN+U+rVV10's least direct gap is forbidden or nearly so: its Kane energy 2|p|²/m is under 0.01 eV. The first transition at that point whose mean Kane energy is 1 eV or more lies 0.67 eV higher.", "Some polarisation reaches 1 per μm at 3.37 eV, and at 3.59 eV all of them do, a spread of 0.23 eV. The first polarisation lies at 30° from c and the last at 25° from a, 85° apart.", "Up to 10 eV, the mean ε₂, smoothed by 0.1 eV, has peaks of 4.9 at 4.1 eV and 6.5 at 5.4 eV."]}, "run_times": {"this_property": ["HSE06 single point with band energies (24 atoms, 12 k-points, bands at 6 k-points, spin-polarised): 77 s on 32 vCPUs (Intel Xeon).", "PBEsol+U single point (24 atoms, 5 k-points, spin-polarised): 15 s on 4 vCPUs (Intel Xeon).", "HSE06 single point (24 atoms, 12 k-points, spin-polarised): 56 s on 32 vCPUs (Intel Xeon).", "r²SCAN+U+rVV10 single point with independent-particle optics (24 atoms, 54 k-points, 265 bands, k·p interpolation between the k-points, spin-polarised): 4.7 min on 16 vCPUs (Intel Xeon).", "r²SCAN+U+rVV10 single point with independent-particle optics (24 atoms, 54 k-points, 1 k-point for the optics, 75 empty bands, spin-polarised): 85 s on 16 vCPUs (Intel Xeon).", "Together these used 2.8 vCPU-hours."]}}